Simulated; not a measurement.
{"kind": "a ferroelectric domain wall's energy and its barrier to moving", "material": "BaTiO₃", "phase": "the tetragonal perovskite (P4mm), whose non-polar parent is cubic", "condition": "a bulk crystal strained across its polar axis, by −2% in both directions, with c relaxed, as in a film", "wall": "180° wall on (100)", "method": "Plane-wave PAW DFT at 0 K, with no applied field and no zero-point energy, in our DFT code, whose builds are named with the runs below. The main method is r²SCAN+rVV10, on whose forces the structures were relaxed. The periodic cell has 45 sites and two walls, and is 35 Å long. Its first two vectors are the single domain's, and its third was free, under that domain's own stress, so that the energies are enthalpies. The two domains were joined at a plane and relaxed, from 2 starts. The learned potential PET-MAD then relaxed 15 shaken or shifted copies of one wall, and found no other low form that passed our tests. The step is a climbing elastic band of 5 images, on which one wall moves by 3.89 Å to its next like place, everywhere at once. PET-MAD relaxed 2 starting paths, and DFT 1 of them, with steps that the potential proposed. All that was done again in r²SCAN and PBEsol, each from its own relaxed crystal. The values in LDA and HSE06 are single points on the main method's structures, which tend to agree better than separate relaxations would. In one test such points' barriers in the LDA and HSE06 changed by 15 mJ/m² with the cell's length, or about a fifth of a typical 180° wall's. Our DFT code's energies are on a 6×6×1 k-mesh through Γ, where the relaxations had it shifted, at a cutoff of 540 eV (510 in HSE06). Its search for lower electronic states was on for each of those points, which were closed shells, without spin. A real wall moves far more easily, by small nuclei and with the help of heat.", "numerical_checks": "In a few early wurtzites and PbTiO₃, VASP's wall energies and barriers on the same structures lay within 3% of these. In 19 walls a search three times as wide changed no energy by over 0.1%, and lowered no barrier by over 3.4 mJ/m² (7%). In short cells of 17 wurtzites and PbTiO₃ the RPA's wall energies lay 3 to 14% over r²SCAN's, and its barriers within 9%. In AgI, CuI and CuBr its energies were 25 to 290% higher, and its barriers up to 41%. In nine fluorites its energies lay within 3%, but for the Pbca wall's, which were about 10 mJ/m² (35 to 71%) lower, and its barriers were up to 54% higher. In longer cells GaN's values moved by under 1%, and the energy and barrier of PbTiO₃'s 90° wall by 1.5 and 11%.", "series": ["The 180° wall on (100), in bulk BaTiO₃ that is strained across its polar axis, changing the biaxial strain"], "lab_check": "No measured barrier or binding energy was found, nor any directly measured wall energy, so those are unchecked. The check on walls' widths was missed. In the main method PbTiO₃'s 90° wall has a width 2ξ of 3.5 Å, against 10 to 15 Å imaged at room temperature (65 to 77% less), and its energy of 70 mJ/m² is 40% above an estimate from those images (both as quoted in arXiv:cond-mat/0109257). Its 180° wall on SrTiO₃'s lattice goes from −90% to +90% in 1.4 cells, against 2 to 3 (arXiv:2209.01912). BaTiO₃'s 90° wall couldn't be compared, since its unstrained tetragonal phase is unstable at 0 K. PbTiO₃'s c/a is 1.086 in the main method and 1.167 in plain r²SCAN, against 1.064 at room temperature (2 and 10% more; doi:10.1107/S2052520616005114). Fe paired with an oxygen vacancy pins walls more than Nb does, as the hardening of PZT suggests (PMC5458888).", "wall_energy_mJ_per_m2": {"r²SCAN+rVV10": 21.2, "r²SCAN": 27.7, "PBEsol": 22.2, "LDA": 24.0, "HSE06": 22.9}, "barrier_to_one_step_mJ_per_m2": {"r²SCAN+rVV10": 99.9, "r²SCAN": 160.7, "PBEsol": 91.8, "LDA": 116.4, "HSE06": 130.6}, "agreement": "The methods agree on the sign of the wall's energy, and span 23% of the largest value. The methods agree on the sign of the barrier, and span 43% of the largest value.", "frame": "The wall lies in the xy plane, with the domain A above it and B below, and a step moves it upwards, so that B grows. From the non-polar parent, A's cations are shifted against its anions towards +x, and B's towards −x, and at a 90° wall both towards +z as well. A row is a line of atoms along x.", "in_r²SCAN+rVV10": {"single_domain": {"lattice_Å": {"a": 3.888, "c": 4.192}, "tensile_stress_GPa": {"a": -6.3, "c": 0.0}, "change_of_polarisation_as_the_wall_passes_by_Berry_phases_µC_per_cm2": 92.3}, "expansion_across_the_wall_pm": 1, "offset_of_A's_Ti_lattice_from_B's_along_x_and_y_pm": [29, 0], "width_2ξ_of_a_tanh_profile_Å": 2.2, "largest_polar_shift_along_y_in_the_wall_Å": 0.0, "rows_across_the_wall": {"columns": "element, height above the wall (Å), shift along x (Å) from the middle of its 12 or 6 oxygens", "rows": ["Ba -7.8 -0.144", "Ti -5.8 -0.225", "Ba -3.9 -0.144", "Ti -2.0 -0.213", "Ba 0.0 0.000", "Ti 1.9 0.213", "Ba 3.9 0.144", "Ti 5.8 0.225", "Ba 7.8 0.144"]}, "bonds_and_charges": {"about": "An ion's neighbours are the counter-ions within 1.27 times the mean of its three shortest bonds.", "in_a_domain": {"Ti": {"ions_by_number_of_neighbours": {"6": 1}, "shortest_mean_longest_bond_Å": [1.819, 2.001, 2.372], "least_and_most_Bader_charge": [2.29, 2.29]}, "O": {"least_and_most_Bader_charge": [-1.29, -1.27]}, "Ba": {"ions_by_number_of_neighbours": {"12": 1}, "shortest_mean_longest_bond_Å": [2.756, 2.825, 2.947], "least_and_most_Bader_charge": [1.57, 1.57]}}, "within_2.9_Å_of_the_wall": {"Ti": {"ions_by_number_of_neighbours": {"6": 2}, "shortest_mean_longest_bond_Å": [1.825, 2.001, 2.367], "least_and_most_Bader_charge": [2.29, 2.29]}, "O": {"least_and_most_Bader_charge": [-1.29, -1.27]}, "Ba": {"ions_by_number_of_neighbours": {"12": 1}, "shortest_mean_longest_bond_Å": [2.757, 2.825, 2.903], "least_and_most_Bader_charge": [1.57, 1.57]}}, "the_same_at_the_top_of_the_step": {"Ba": {"ions_by_number_of_neighbours": {"12": 2}, "shortest_mean_longest_bond_Å": [2.739, 2.823, 2.931], "least_and_most_Bader_charge": [1.56, 1.56]}, "O": {"least_and_most_Bader_charge": [-1.34, -1.28]}, "Ti": {"ions_by_number_of_neighbours": {"6": 1}, "shortest_mean_longest_bond_Å": [1.939, 1.993, 2.096], "least_and_most_Bader_charge": [2.32, 2.32]}}}, "step": {"wall's_area_in_the_cell_Å2": 16.3, "images'_energies_meV": [0, 21, 74, 101, 76, 23, 0], "share_of_the_step's_dipole_by_formal_charges": [0.0, 0.16, 0.34, 0.5, 0.66, 0.83, 1.0], "furthest_move": "Ti, by 0.28 Å", "field_that_would_tilt_every_image_below_the_start_to_first_order_MV_per_cm": 6.1}}, "in_r²SCAN": {"lattice_Å": {"a": 3.892, "c": 4.263}, "tensile_stress_GPa": {"a": -5.6, "c": 0.0}, "change_of_polarisation_as_the_wall_passes_by_Berry_phases_µC_per_cm2": 104.0, "width_2ξ_Å": 2.2}, "in_PBEsol": {"lattice_Å": {"a": 3.876, "c": 4.175}, "tensile_stress_GPa": {"a": -6.0, "c": 0.0}, "change_of_polarisation_as_the_wall_passes_by_Berry_phases_µC_per_cm2": 93.8, "width_2ξ_Å": 2.2}, "band_edges": {"about": "On the k-mesh, with the potentials lined up in the middles of the domains.", "r²SCAN+rVV10": {"gap_of_a_single_domain_eV": 2.321, "gap_of_the_cell_with_walls_eV": 2.309, "shifts_of_its_valence_and_conduction_edges_eV": [0.0, -0.01]}, "HSE06": {"gap_of_a_single_domain_eV": 3.425, "gap_of_the_cell_with_walls_eV": 3.411, "shifts_of_its_valence_and_conduction_edges_eV": [0.0, -0.01]}}, "structure_in_r²SCAN+rVV10": {"about": "The atoms within 5.5 Å of the plane where the domains were joined, in Å.", "cell": [[4.192, 0.0, 0.0], [0.0, 3.888, 0.0], [0.0, 0.0, 35.009]], "atoms": ["Ba -0.077 0.019 -3.888", "O 2.136 1.963 -3.889", "Ti 1.942 1.963 -1.944", "O 0.117 1.963 -1.947", "O 2.144 0.019 -1.939", "Ba -0.014 0.019 0.003", "O 2.082 1.963 0.004", "Ti 2.222 1.963 1.951", "O -0.145 1.963 1.954", "O 2.021 0.019 1.947", "Ba 0.049 0.019 3.895", "O 2.029 1.963 3.896"]}, "run_times": ["r²SCAN+rVV10 relaxation of the unit cell in our DFT code, with starts or steps proposed by the learned potential PET-MAD, and its Berry phases, 2 runs (5 atoms): 30 to 33 s each on 8 vCPUs (AMD EPYC).", "r²SCAN+rVV10 relaxations and elastic bands of a clean wall in our DFT code, with starts or steps proposed by the learned potential PET-MAD (45 atoms): 763 s on 8 vCPUs (AMD EPYC).", "r²SCAN+rVV10 single points in our DFT code, with a search for lower electronic states (45 atoms): 140 s on 16 vCPUs (AMD EPYC).", "LDA single points in our DFT code, with a search for lower electronic states (45 atoms): 34 s on 16 vCPUs (AMD EPYC).", "HSE06 single points in our DFT code, with a search for lower electronic states (45 atoms): 47 s on one H200.", "r²SCAN relaxation of the unit cell in our DFT code, with starts or steps proposed by the learned potential PET-MAD, and its Berry phases, 2 runs (5 atoms): 31 to 33 s each on 8 vCPUs (AMD EPYC).", "r²SCAN relaxations and elastic bands of a clean wall in our DFT code, with starts or steps proposed by the learned potential PET-MAD (45 atoms): 761 s on 8 vCPUs (AMD EPYC).", "r²SCAN single points in our DFT code, with a search for lower electronic states (45 atoms): 110 s on 16 vCPUs (AMD EPYC).", "PBEsol relaxation of the unit cell in our DFT code, with starts or steps proposed by the learned potential PET-MAD, and its Berry phases, 2 runs (5 atoms): 37 to 43 s each on 8 vCPUs (AMD EPYC).", "PBEsol relaxations and elastic bands of a clean wall in our DFT code, with starts or steps proposed by the learned potential PET-MAD (45 atoms): 481 s on 8 vCPUs (AMD EPYC).", "PBEsol single points in our DFT code, with a search for lower electronic states (45 atoms): 70 s on 8 vCPUs (AMD EPYC)."]}